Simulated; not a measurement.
{"material": "amorphous SiO₂/largely crystalline HfO₂ with an oxide layer of 75% B and 25% Lu", "family": "dipole layers between amorphous silica and largely crystalline hafnia", "design": {"dopant": "Lu", "codopant": "B", "share": 75}, "added_cations_1e14_per_cm2": {"B": 5.44, "Lu": 1.81}, "method": "Learned potentials made this structure. NEP89 quenched the two films, and PET-MAD relaxed them, and then, with every mass set to 25 u, melted the middle of the stack at 5000 K, held it at 3200 K for 4.5 ps, cooled it to 1400 K in 9 ps and then to 100 K, and relaxed it. r²SCAN at 500 eV (PAW, Γ point, dipole correction) then relaxed it for up to 12 steps, towards 0.12 eV/Å. Atoms tagged 0 stayed where the potentials put them, and those tagged 2 moved as one body. The undoped stacks' and crystalline oxides' values were calculated beforehand in the DFT code, with the same PAW files. A threshold shift is the vacuum step of a blank, which is the same stack with a layer of HfO₂, less this stack's.", "check_against_measurements": "This method missed its check: for six elements, differences between mean shifts were 0.32 V off, where 0.25 was allowed and predicting no change gives 0.44. That supports a large change's direction, and not its size. The other quantities are unchecked. No measured shift was compared for B. No measured shift was compared for Lu.", "limits": "There is no silicon channel, gate metal or fixed charge, and the layer was put at the interface by hand. The potentials have no explicit long-range electrostatics. PET-MAD's energies favour large dipoles more than r²SCAN's do, so it probably exaggerates differences between layers. The slab's free faces can set its gap. The melt's height is fixed by an assumed volume for each oxide, which the added thickness mostly repeats.", "note": "This is one small glass. Its step scatters from glass to glass by 0.6 to 1.2 V, depending on the layer, so only the mean of many is a prediction. A state's shares are as the DFT code divides it among the atoms, and another division would give other shares.", "zero_of_the_shifts": "The blank only adds HfO₂ to HfO₂, which should shift nothing, yet its vacuum step lies 0.26 ± 0.05 V from that of the stack with no layer, for an unknown cause. So the zero of these shifts is unsure by about that much, and those from the blank were mostly more negative than the measured ones. This layer's mean shift is negative from the blank and positive from the stack with no layer, so the calculation doesn't show which way it moves a threshold.", "threshold_shift_of_all_cells_V": {"mean": -0.133, "standard_error": 0.079, "cells": 128, "mean_from_the_stack_with_no_layer": 0.132}, "r2SCAN": {"vacuum_step_hafnia_less_silica_eV": -3.073, "slab_gap_eV": 1.663, "highest_filled_state_shares": {"O": 0.91, "Si": 0.01, "Hf": 0.0, "B": 0.08, "Lu": 0.0}, "lowest_empty_state_shares": {"O": 0.41, "Si": 0.0, "Hf": 0.58, "B": 0.01, "Lu": 0.0}, "threshold_shift_V": 1.488, "largest_force_left_eV_per_angstrom": 0.88, "dopants": {"B": {"effective_coordination_number": 2.95, "oxygen_bond_angstrom": 1.378, "share_of_its_oxygens_on_Si": 0.12, "share_of_its_oxygens_on_Hf": 0.62}, "Lu": {"effective_coordination_number": 4.32, "oxygen_bond_angstrom": 2.15, "share_of_its_oxygens_on_Si": 0.22, "share_of_its_oxygens_on_Hf": 0.56}}, "Si_O_Si_bridges": 46, "oxygens_on_one_Si": 5, "O_O_bonds": 0}, "structure_from_the_learned_potentials": {"cell_angstrom": [10.5, 10.5, 29.0], "elements": "O O Si O O O O Si O O O Si O O O Si O Si Si O O O O O O O Si O Si Si O O O Si O O Si O Si O Si O O O O Si O O Si O Si O O O O Si O O Si O O Si Si O O Si Si O Si Si O O O Hf O Hf O Hf Hf Hf Hf Hf O O O O O Hf O O O O O O O Hf O Hf O Hf O Hf O O Hf O Hf O Hf O O O Hf O O O O Hf O O O O O Hf O Hf Hf O O O Hf O Hf O O O O Hf O Hf O O O O B O Lu O B O O O O B B B O Lu O O B O O O", "tags": "01110110011110011111010011011001010100000110011000001100011110110000110111122212122222121112121122212221112212111122212212121121121111112222212111111111111111111111", "positions_angstrom": [[8.967, 6.445, 8.414], [9.557, 0.473, 13.671], [2.387, 2.987, 11.718], [4.972, 6.586, 10.158], [9.405, 0.626, 8.3], [8.369, 6.157, 12.664], [9.162, 4.851, 10.504], [9.169, 3.607, 6.545], [5.308, 5.463, 5.587], [5.323, 2.986, 13.538], [8.194, 8.927, 12.589], [7.624, 7.492, 12.06], [3.481, 7.597, 12.167], [7.286, 8.563, 8.178], [1.901, 3.538, 7.827], [1.964, 0.081, 11.349], [8.771, 0.478, 11.041], [2.021, 4.388, 9.186], [9.734, 10.484, 9.762], [2.691, 9.479, 9.909], [4.008, 9.13, 7.667], [3.597, 4.717, 9.314], [6.119, 5.39, 8.019], [0.86, 5.498, 9.088], [3.593, 0.402, 11.587], [8.716, 2.788, 14.931], [3.455, 10.267, 8.663], [7.552, 3.625, 12.244], [1.871, 7.842, 12.11], [6.698, 5.622, 6.468], [3.082, 10.198, 5.505], [0.72, 0.351, 10.28], [2.336, 0.606, 7.839], [8.408, 0.026, 12.571], [7.866, 4.524, 6.12], [1.52, 1.652, 12.209], [9.377, 0.523, 6.674], [7.292, 7.122, 6.112], [1.704, 3.716, 6.225], [3.676, 7.601, 5.372], [1.979, 0.696, 6.244], [1.586, 9.44, 12.416], [6.056, 7.488, 12.419], [3.804, 6.419, 7.551], [4.608, 0.813, 9.185], [4.204, 4.203, 13.674], [6.028, 1.713, 11.209], [8.884, 2.026, 6.221], [8.414, 7.812, 9.089], [9.402, 3.874, 8.131], [4.685, 5.792, 8.742], [0.396, 0.261, 6.096], [1.516, 3.684, 10.573], [2.724, 3.742, 13.111], [2.661, 4.949, 5.662], [9.754, 5.168, 9.036], [0.123, 4.007, 5.863], [10.056, 4.029, 12.841], [6.534, 2.423, 12.582], [4.703, 5.343, 12.648], [7.708, 7.375, 10.468], [7.172, 8.71, 6.544], [8.805, 4.685, 12.059], [3.772, 2.765, 10.936], [8.358, 9.813, 6.175], [4.127, 9.036, 6.05], [3.829, 6.07, 5.968], [2.122, 2.226, 5.668], [4.771, 6.734, 11.787], [4.547, 1.378, 10.711], [5.762, 9.239, 5.878], [9.508, 8.9, 9.568], [0.291, 9.25, 19.998], [9.117, 10.212, 19.302], [8.983, 10.335, 17.245], [3.883, 9.368, 22.094], [0.382, 5.486, 23.574], [2.13, 1.531, 23.197], [2.195, 5.232, 19.391], [7.379, 4.124, 22.104], [5.927, 0.63, 19.666], [2.132, 6.783, 23.202], [9.121, 5.534, 21.622], [7.383, 7.931, 23.628], [9.119, 0.283, 21.611], [0.381, 7.929, 23.624], [9.588, 2.858, 17.349], [0.381, 4.12, 22.099], [8.856, 8.097, 18.598], [6.559, 1.406, 16.717], [3.947, 4.372, 19.937], [5.634, 8.253, 21.813], [8.938, 5.169, 18.212], [2.13, 5.533, 21.618], [7.51, 9.66, 15.226], [8.211, 8.427, 16.596], [7.379, 2.678, 23.626], [7.381, 9.369, 22.094], [9.128, 3.007, 21.81], [9.411, 6.453, 19.565], [9.13, 8.253, 21.81], [0.38, 9.368, 22.095], [7.376, 0.236, 23.568], [3.314, 7.084, 19.382], [5.8, 4.633, 19.136], [0.272, 4.348, 19.958], [9.127, 1.533, 23.196], [5.629, 3.007, 21.812], [8.17, 0.899, 15.665], [5.632, 5.535, 21.62], [1.865, 0.177, 18.542], [7.124, 5.774, 15.92], [10.483, 2.274, 13.676], [6.366, 6.483, 19.319], [3.882, 0.234, 23.567], [2.133, 3.004, 21.807], [0.381, 2.677, 23.619], [9.177, 3.083, 19.26], [5.628, 0.284, 21.608], [3.882, 7.928, 23.624], [7.451, 3.997, 20.048], [2.131, 8.254, 21.81], [9.467, 7.461, 15.625], [5.633, 6.782, 23.207], [1.849, 2.574, 18.577], [5.063, 7.895, 18.808], [5.629, 1.529, 23.197], [6.277, 7.694, 17.005], [7.181, 9.544, 19.881], [0.373, 0.236, 23.567], [8.647, 4.398, 16.253], [7.847, 1.43, 19.399], [1.909, 8.708, 18.864], [1.4, 8.265, 8.227], [1.126, 6.976, 13.207], [6.815, 3.674, 17.456], [7.378, 5.487, 23.584], [9.13, 6.784, 23.206], [3.878, 2.676, 23.626], [3.881, 4.12, 22.101], [2.128, 0.281, 21.614], [1.566, 8.107, 16.896], [3.881, 5.486, 23.576], [4.443, 9.634, 19.688], [1.295, 1.373, 18.888], [0.031, 4.858, 15.78], [0.804, 6.729, 15.186], [1.401, 7.591, 10.583], [6.242, 2.436, 17.526], [3.915, 4.559, 15.247], [7.249, 1.067, 13.241], [5.358, 2.274, 18.596], [3.161, 6.766, 15.805], [6.146, 6.367, 16.608], [1.728, 8.325, 9.453], [3.679, 5.469, 16.352], [4.97, 5.739, 17.151], [1.256, 3.333, 16.705], [0.819, 6.811, 19.209], [1.162, 2.082, 15.124], [2.901, 7.841, 16.626], [3.767, 8.584, 17.343], [10.47, 1.387, 19.423], [2.673, 4.982, 17.356]]}, "structure_after_r2SCAN": {"cell_angstrom": [10.5, 10.5, 29.0], "elements": "O O Si O O O O Si O O O Si O O O Si O Si Si O O O O O O O Si O Si Si O O O Si O O Si O Si O Si O O O O Si O O Si O Si O O O O Si O O Si O O Si Si O O Si Si O Si Si O O O Hf O Hf O Hf Hf Hf Hf Hf O O O O O Hf O O O O O O O Hf O Hf O Hf O Hf O O Hf O Hf O Hf O O O Hf O O O O Hf O O O O O Hf O Hf Hf O O O Hf O Hf O O O O Hf O Hf O O O O B O Lu O B O O O O B B B O Lu O O B O O O", "tags": "01110110011110011111010011011001010100000110011000001100011110110000110111122212122222121112121122212221112212111122212212121121121111112222212111111111111111111111", "positions_angstrom": [[8.967, 6.445, 8.414], [9.806, 0.413, 13.523], [2.511, 2.939, 11.636], [5.048, 6.531, 10.171], [9.405, 0.626, 8.3], [8.474, 6.106, 12.666], [9.229, 4.83, 10.518], [9.169, 3.607, 6.545], [5.308, 5.463, 5.587], [5.485, 2.81, 13.416], [8.299, 8.86, 12.623], [7.725, 7.438, 12.078], [3.597, 7.537, 12.158], [7.286, 8.563, 8.178], [1.901, 3.538, 7.827], [2.112, -0.013, 11.243], [8.849, 0.394, 10.999], [2.022, 4.396, 9.173], [9.808, 10.44, 9.722], [2.792, 9.513, 9.941], [4.008, 9.13, 7.667], [3.585, 4.747, 9.324], [6.119, 5.39, 8.019], [0.86, 5.498, 9.088], [3.73, 0.408, 11.631], [9.154, 2.54, 14.948], [3.455, 10.267, 8.663], [7.716, 3.534, 12.242], [1.998, 7.805, 12.076], [6.698, 5.622, 6.468], [3.082, 10.198, 5.505], [0.786, 0.285, 10.256], [2.336, 0.606, 7.839], [8.547, -0.045, 12.54], [7.866, 4.524, 6.12], [1.662, 1.595, 12.078], [9.377, 0.523, 6.674], [7.292, 7.122, 6.112], [1.704, 3.716, 6.225], [3.676, 7.601, 5.372], [1.979, 0.696, 6.244], [1.716, 9.386, 12.365], [6.158, 7.382, 12.469], [3.804, 6.419, 7.551], [4.608, 0.813, 9.185], [4.389, 3.996, 13.559], [6.17, 1.67, 11.095], [8.884, 2.026, 6.221], [8.414, 7.812, 9.089], [9.402, 3.874, 8.131], [4.685, 5.792, 8.742], [0.396, 0.261, 6.096], [1.589, 3.686, 10.579], [2.842, 3.582, 13.119], [2.661, 4.949, 5.662], [9.754, 5.168, 9.036], [0.123, 4.007, 5.863], [10.193, 3.998, 12.86], [6.738, 2.279, 12.487], [4.788, 5.242, 12.637], [7.745, 7.383, 10.484], [7.172, 8.71, 6.544], [8.931, 4.638, 12.08], [3.916, 2.776, 10.897], [8.358, 9.813, 6.175], [4.127, 9.036, 6.05], [3.829, 6.07, 5.968], [2.122, 2.226, 5.668], [4.88, 6.665, 11.792], [4.655, 1.35, 10.697], [5.762, 9.239, 5.878], [9.578, 8.853, 9.5], [1.282, 8.882, 19.992], [10.135, 9.855, 19.348], [10.14, 9.887, 17.336], [4.898, 8.97, 22.063], [1.396, 5.088, 23.543], [3.145, 1.133, 23.166], [3.108, 4.879, 19.342], [8.393, 3.726, 22.073], [6.968, 0.247, 19.616], [3.146, 6.385, 23.171], [10.136, 5.136, 21.592], [8.398, 7.534, 23.598], [10.134, -0.115, 21.58], [1.396, 7.531, 23.594], [10.345, 2.391, 17.205], [1.395, 3.722, 22.068], [9.741, 7.668, 18.652], [7.669, 0.897, 17.04], [4.87, 4.002, 19.9], [6.648, 7.855, 21.782], [9.949, 4.748, 18.146], [3.145, 5.135, 21.588], [8.532, 9.467, 15.399], [9.112, 8.075, 16.675], [8.393, 2.281, 23.596], [8.395, 8.972, 22.063], [10.142, 2.609, 21.78], [10.329, 6.029, 19.538], [10.145, 7.855, 21.779], [1.394, 8.971, 22.065], [8.39, -0.161, 23.538], [4.187, 6.758, 19.335], [6.754, 4.201, 19.158], [1.284, 3.913, 19.93], [10.141, 1.135, 23.166], [6.644, 2.609, 21.782], [9.37, 0.626, 15.867], [6.647, 5.138, 21.59], [2.818, -0.232, 18.409], [7.862, 5.339, 15.814], [10.747, 2.186, 13.559], [7.173, 6.084, 19.136], [4.897, -0.164, 23.536], [3.147, 2.606, 21.777], [1.396, 2.279, 23.589], [10.196, 2.707, 19.147], [6.643, -0.114, 21.578], [4.896, 7.53, 23.594], [8.478, 3.691, 20.014], [3.146, 7.856, 21.779], [10.184, 6.857, 15.744], [6.647, 6.385, 23.176], [2.715, 2.16, 18.177], [5.888, 7.491, 18.604], [6.643, 1.132, 23.166], [7.132, 7.336, 16.851], [8.24, 9.195, 19.916], [1.387, -0.162, 23.536], [9.439, 4.1, 16.192], [8.872, 1.094, 19.466], [2.77, 8.309, 18.744], [1.466, 8.168, 8.156], [1.28, 6.899, 13.156], [7.671, 3.308, 17.44], [8.392, 5.089, 23.554], [10.144, 6.386, 23.175], [4.892, 2.278, 23.596], [4.896, 3.722, 22.07], [3.143, -0.117, 21.583], [2.308, 7.779, 16.789], [4.895, 5.088, 23.545], [5.534, 9.251, 19.532], [2.233, 0.977, 18.649], [0.848, 4.369, 15.541], [1.553, 6.33, 15.086], [1.498, 7.5, 10.558], [7.218, 2.027, 17.619], [4.122, 4.167, 15.204], [7.387, 0.945, 13.155], [6.3, 1.927, 18.672], [3.859, 6.468, 15.609], [6.892, 6.004, 16.427], [1.679, 8.114, 9.375], [4.312, 5.194, 16.269], [5.669, 5.429, 16.881], [2.239, 2.942, 16.302], [1.702, 6.435, 19.206], [1.277, 1.531, 15.066], [3.628, 7.524, 16.463], [4.535, 8.188, 17.21], [11.479, 1.03, 19.331], [3.394, 4.797, 17.344]]}, "run_times": ["melt and quench of 2 cells with the learned potential PET-MAD, 64 runs (164 atoms): 1,990 to 3,538 s each on 4 vCPUs (AMD EPYC, Intel Xeon).", "r²SCAN relaxation, 128 runs (164 atoms): 103 to 1,039 s each on 16 vCPUs (AMD EPYC, Intel Xeon).", "HSE06 single point, 4 runs (164 atoms): 439 to 869 s each on 16 vCPUs (AMD EPYC, Intel Xeon)."]}